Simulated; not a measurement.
{"formula": "ZnAl2Te3Se", "space_group": "P1", "property": "relaxed structure and formation energy", "method": {"name": "r²SCAN+rVV10", "program": "dft", "known_error": "On compounds with a large volume per atom in our tests, it missed measured formation enthalpies by 0.06 eV per atom and volumes by 1.7% on average. Its competing phases and elements may have used any of our builds. Put on one zero, their energies agreed within 0.13 meV per atom in nine of ten, but about one magnetic run in fifty ended in another state."}, "notes": ["A learned potential took the relaxation's first steps, and DFT finished it. No distortion of lower symmetry was looked for, except any that an order of spins or orbitals brings, so the crystal may be unstable against one.", "The values with spin–orbit coupling rest on a further run, with no atom moved. All the others leave it out.", "The hull is built from a list of measured and predicted phases of these elements, in the same method. Most of those were relaxed by a learned potential and then loosely by DFT, which in a few left the potential's cell as it was.", "A label such as Al1 counts that element's sites, in the structure's order.", "The formation energy is relative to hcp Zn, fcc Al, trigonal Te and trigonal Se.", "Our list of phases has no other structure of this formula, so none was compared.", "The gap in r²SCAN+rVV10 is typically 20 to 30% too narrow, by our tests.", "With spin–orbit coupling a gap in r²SCAN+rVV10 is usually too narrow, so it needn't be nearer the real one than the gap without."], "structure": {"cell": {"a": 5.896, "b": 5.9, "c": 7.099, "alpha": 114.45, "beta": 113.51, "gamma": 90.85}, "sites": [["Zn", "1a", 0, 0, 0], ["Al", "1a", 0.247, 0.719, 0.4838], ["Al", "1a", 0.4812, 0.4803, 0.0031], ["Te", "1a", 0.0933, 0.5858, 0.7297], ["Te", "1a", 0.6203, 0.1213, 0.7288], ["Te", "1a", 0.8624, 0.8787, 0.2656], ["Se", "1a", 0.3747, 0.3641, 0.2517]], "relaxed_in": "r²SCAN+rVV10", "before_relaxation": {"source": "a calculated one from the Open Quantum Materials Database", "space_group": "P1", "cell": {"a": 5.962, "b": 5.972, "c": 7.178, "alpha": 114.5, "beta": 113.32, "gamma": 91.03}, "sites": [["Zn", "1a", 0, 0, 0], ["Al", "1a", 0.2458, 0.7225, 0.4841], ["Al", "1a", 0.4818, 0.4824, 0.0032], ["Te", "1a", 0.0942, 0.5849, 0.7293], ["Te", "1a", 0.6208, 0.1231, 0.729], ["Te", "1a", 0.8618, 0.8813, 0.2682], ["Se", "1a", 0.3752, 0.3684, 0.2529]]}}, "values": {"formation_energy_eV_per_atom": -0.645, "energy_above_hull_meV_per_atom": 13, "cohesive_energy_eV_per_atom": 3.41, "band_gap_eV": 2.05, "gap_is_direct": false, "least_direct_gap_eV": 2.15, "density_g_per_cm3": 4.79, "volume_Å3_per_atom": 28.75, "magnetic_order": "none", "formation_energy_with_spin_orbit_eV_per_atom": -0.637, "band_gap_with_spin_orbit_eV": 1.86, "least_direct_gap_with_spin_orbit_eV": 1.96, "dimensions_of_bonding": 3, "is_polar": true, "nearest_neighbours_Å": {"Al–Se": 2.42, "Zn–Se": 2.49, "Al–Te": 2.62}, "neighbours": {"Zn": "1 Se at 2.49 Å and 3 Te (2 at 2.64 and 1 at 2.65 Å) [ZnSeTe₃ tetrahedron, angles 107 to 113°]", "Al1 and Al2": "1 Se at 2.42 Å and 3 Te at 2.62 to 2.63 Å [AlSeTe₃ tetrahedron, angles 103 to 118°]", "Te1, Te2 and Te3": "2 Al at 2.62 to 2.63 Å and 1 Zn at 2.64 to 2.65 Å", "Se": "2 Al at 2.42 Å and 1 Zn at 2.49 Å"}, "shortest_distances_of_other_pairs_Å": {"Al–Al": 3.92, "Zn–Al": 3.96}, "lowest_mixture_of_other_formulas": [{"formula": "ZnAl2Te4", "space_group": "I-4", "share_of_atoms": 0.75, "formation_energy_eV_per_atom": -0.552, "structure_is_from": "the Materials Project"}, {"formula": "ZnAl2Se4", "space_group": "I-4", "share_of_atoms": 0.25, "formation_energy_eV_per_atom": -0.976, "structure_is_from": "the Materials Project"}], "energy_above_that_mixture_meV_per_atom": 13}, "notes_on_the_results": {"notes": ["Through its 3 Te and 1 Se, Zn shares corners with 8 Al. Through its 3 Te and 1 Se, each Al shares corners with 4 Zn and 4 Al (Al–Se/Te–Al 106 to 108°).", "No moments survive from a start with parallel spins.", "The band gap is indirect, from Γ to the zone-boundary point k = (0.5, 0.5, −0.5). The least direct gap lies at Γ. Here k is in the reciprocal axes of the conventional cell."]}, "run_times": {"relaxation_and_ground_state": ["The learned potential PET-MAD, first guess at the structure, which DFT may not use (7 atoms): 11 s on 4 vCPUs (AMD EPYC).", "r²SCAN+rVV10 single point, 2 runs (7 atoms): 11 s (36 k-points) and 32 s (4×4×4 k-mesh, spin-polarised) on 4 vCPUs (AMD EPYC).", "r²SCAN+rVV10 single point (7 atoms, 240 k-points): 17 s on 16 vCPUs (AMD EPYC).", "r²SCAN+rVV10 relaxation (7 atoms, 4×4×4 k-mesh, 5 steps): 12 s on 16 vCPUs (AMD EPYC).", "r²SCAN+rVV10 single point with band energies (7 atoms, 4×4×4 k-mesh, bands at 196 k-points): 17 s on 16 vCPUs (AMD EPYC).", "r²SCAN+rVV10 single point with band energies (7 atoms, 4×4×4 k-mesh, bands at 44 k-points): 24 s on 4 vCPUs (AMD EPYC).", "r²SCAN+rVV10+SOC single point with band energies, 2 runs (7 atoms, 36 k-points): 15 s (bands at 11 k-points) and 16 s (with a search for the band edges over many further k-points) on 16 vCPUs (AMD EPYC).", "Together these used 26 vCPU-minutes."]}}